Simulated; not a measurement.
{"formula": "K4TlI5", "space_group": "I4/m", "property": "refractive index and optical absorption", "method": {"name": "r²SCAN with spin–orbit coupling, by independent particles, with the shift that would give HSE06's gap without the coupling, and without excitons, local fields or phonons", "program": "dft", "known_error": "In our tests it missed 15 measured gaps of compounds of Tl, Pb or Bi by 0.4 eV on average, mostly too low, and eight refractive indices were 4% too high."}, "notes": ["Each transition is smeared by 0.1 eV, which limits how well an onset is placed.", "In our tests on five halides of Tl or Pb, HSE06's gap with the coupling was 0.4 to 1.0 eV narrower than the measured one.", "The remaining notes are on the crystal's structure and ground state.", "Without spin–orbit coupling, the gap in r²SCAN+rVV10 of a halide of Tl or Pb is typically about 10% too narrow.", "With spin–orbit coupling a gap in r²SCAN+rVV10 is usually too narrow, so it needn't be nearer the real one than the gap without."], "structure": {"cell": {"a": 11.066, "c": 6.992}, "sites": [["K", "8h", 0.2006, 0.3991, 0], ["Tl", "2a", 0, 0, 0], ["I", "2b", 0, 0, 0.5], ["I", "8h", 0.0998, 0.6994, 0]], "relaxed_in": "r²SCAN+rVV10", "starting_structure": "a calculated one, made by putting other elements into a structure from the Materials Project or the Crystallography Open Database and relaxing it with the learned potential PET-OMat"}, "values": {"refractive_index_at_long_wavelengths": 1.87, "electronic_permittivity": 3.49, "refractive_index_at_589_nm": 1.95, "refractive_index_at_589_nm_by_polarisation": {"across c": 1.93, "along c": 1.98}, "birefringence_at_long_wavelengths": 0.031, "birefringence_at_589_nm": 0.055, "abbe_number": 15, "onset_of_direct_absorption_at_1_per_μm_eV": 3.58, "onset_above_band_gap_eV": 0.0, "onset_of_direct_absorption_at_10_per_μm_eV": 3.58, "direct_absorption_at_589_nm_per_μm": 0, "efficiency_of_an_ideal_solar_cell_0.5_μm_thick_by_direct_absorption_percent": 1.0}, "ground_state": {"method": "r²SCAN+rVV10", "program": "dft", "energy_above_hull_meV_per_atom": 4, "magnetic_order": "none"}, "notes_on_the_results": {"notes": ["Every transition is moved up by 0.31 eV, which without the coupling would make the least direct gap 4.10 eV, as in HSE06. The coupling narrows r²SCAN's least direct gap by 0.53 eV, to 3.26 eV, which the shift makes 3.58 eV. It narrows r²SCAN's band gap by 0.51 eV, and the same change turns the 4.08 eV in HSE06 into 3.58 eV.", "All polarisations reach 1 per μm together, at 3.58 eV.", "Up to 11 eV, the mean ε₂, smoothed by 0.1 eV, has peaks of 1.5 at 3.7 eV, 3.0 at 4.7 eV, 3.0 at 5.7 eV and 4.7 at 6.9 eV.", "Without the coupling, by the same functional and shift, absorption would reach 1 per μm at 4.10 eV, which is 0.02 eV above its band gap of 4.08 eV; the spread between polarisations would be 0.43 eV; the index at 589 nm would be 1.92; the Abbe number would be 18.2; a film's efficiency would be 0.0%."]}, "run_times": {"this_property": ["r²SCAN single point, 2 runs (10 atoms): 4 s (24 k-points) and 6 s (96 k-points) on 4 vCPUs (AMD EPYC).", "r²SCAN single point with band energies, 3 runs (10 atoms, 24 k-points): from 6 s (bands at 15 k-points) to 10 s (bands at 43 k-points) on 4 vCPUs (AMD EPYC), summing to 24 s.", "HSE06 single point with band energies (10 atoms, 3×3×3 k-mesh, bands at 3 k-points): 22 s on 16 vCPUs (Intel Xeon).", "r²SCAN+SOC single point with band energies (10 atoms, 24 k-points, with a search for the band edges over many further k-points): 31 s on 16 vCPUs (Intel Xeon).", "r²SCAN+SOC single point with independent-particle optics (10 atoms, 45 k-points, 1,215-point k-mesh for the optics, 276 bands): 12 min on 16 vCPUs (Intel Xeon).", "r²SCAN single point with independent-particle optics (10 atoms, 45 k-points, 1,215-point k-mesh for the optics, 138 bands): 85 s on 16 vCPUs (Intel Xeon).", "r²SCAN single point with independent-particle optics (10 atoms, 45 k-points, 138 bands, k·p interpolation between the k-points): 30 s on 4 vCPUs (AMD EPYC).", "Together these used 4.0 vCPU-hours."]}}